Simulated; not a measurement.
{"formula": "Ta4Nb3Ru", "space_group": "P4/mmm", "property": "optical response and colour of a metal", "method": {"name": "r²SCAN", "program": "dft", "known_error": "In our tests on 21 metals, its reflectance near 633 nm missed the measured one by 4 percentage points in the median, but by 19 to 28 in copper, TiN and AuAl₂, and in an earlier test by 38 in VN."}, "notes": ["The spectrum is that of independent particles, without local fields or spin–orbit coupling. The free electrons' damping isn't calculated, but taken as 0.1 eV. The transitions between bands are smeared by 0.1 eV, and their lifetimes, which would smooth peaks and dips, are left out.", "A reflectance is a flat surface's at normal incidence, and the colour is that of its mirror reflection in daylight. They and ε are means over polarisations. The film is free-standing and has that mean ε, and the sunlight is AM1.5G. The sphere is far smaller than the wavelength, and a value for a range is a mean over photon energy.", "The lowest plasmon is taken as the first energy at which ε₁ rises through zero with an ε₂ under 2, or under 5 if that zero is sharp. The strongest peak of energy loss can lie far higher. Over 8 eV ε₁ often grazes zero, so the plasmon can be many eV wide, and another zero could have counted. Its energy hasn't been tested against measurement."], "structure": {"cell": {"a": 3.241, "c": 13.214}, "sites": [["Ta", "2g", 0, 0, 0.1292], ["Ta", "2g", 0, 0, 0.3811], ["Nb", "1c", 0.5, 0.5, 0], ["Nb", "2h", 0.5, 0.5, 0.2539], ["Ru", "1d", 0.5, 0.5, 0.5]], "relaxed_in": "r²SCAN", "starting_structure": "a calculated one from the Alexandria database"}, "values": {"unscreened_plasma_energy_of_free_electrons_eV": 6.33, "least_unscreened_plasma_energy_over_polarisations_eV": 4.14, "polarisation_of_plasmon_and_onset": "across c", "lowest_plasmon_eV": 21.94, "interband_onset_eV": null, "reflectance_percent": {"450 nm": 51, "550 nm": 60, "633 nm": 62, "650 nm": 64}, "permittivity_at_633_nm": {"ε1": -7.1, "ε2": 21}, "interband_ε2": {"0.5 eV": 102, "0.75 eV": 43, "1 eV": 35, "1.25 eV": 34, "1.5 eV": 30, "2 eV": 21, "3 eV": 16, "5 eV": 18}, "plasmonic_quality_−ε1/ε2_at_633_nm": 0.33, "colour_CIELAB": {"L*": 81, "a*": 0, "b*": 7, "C*": 7}, "sunlight_absorbed_by_an_opaque_piece_percent": 33, "daylight_through_a_10_nm_film_percent": 21, "width_of_hyperbolic_range_eV": 0.0, "absorption_of_a_small_sphere_in_water_um2_per_um3": {"400 to 700 nm": 14, "700 to 1350 nm": 3.9}, "mean_interband_ε2_from_800_to_2500_nm": 42}, "ground_state": {"method": "r²SCAN", "program": "dft", "energy_above_hull_meV_per_atom": 39, "magnetic_order": "none"}, "notes_on_the_results": {"notes": ["The free electrons' plasma energy is 6.33 eV (7.2 across c and 4.1 along c). The plasmon is given for light polarised across c, where the crystal conducts best. That polarisation's ε₁ first rises through zero at 3.07 eV, but with an ε₂ of 16 that is too damped to count as a plasmon. The lowest zero that is sharp, or has little loss, is the plasmon at 21.94 eV.", "For light polarised across c, the ε₂ of the transitions between bands is already over 1 at 0.3 eV, the lowest energy that is looked at, so no onset is given. A clear window, in which it stays under 1 just above the plasmon, is looked for only where the plasmon lies under 5 eV.", "At 633 nm, depending on the polarisation, it reflects 63% across c and 60% along c, a contrast of 3 points.", "The absorption of a small sphere of it in water has no strong, clear peak between 0.5 and 5 eV, but rises to 30 μm² per μm³ by 5 eV. The sphere's plasmon needs ε₁ near −3.5 and a small ε₂.", "From 2.58 eV to 3.07 eV, ε₁ is negative for one polarisation and positive for another, and that is the widest of several such stretches. But to count as hyperbolic it has to be larger in size than ε₂ in both, and no such range is 0.05 eV wide. Within that stretch it comes nearest at 2.73 eV, where ε is −1.6 + 17i across c and 1.5 + 16i along c."]}, "run_times": {"this_property": ["r²SCAN single point with independent-particle optics (8 atoms, 484 k-points, 242-point k-mesh for the optics, 138 bands, k·p interpolation between the k-points): 86 s on 4 vCPUs (AMD EPYC)."]}}